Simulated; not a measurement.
{"material": "amorphous SiO₂/largely crystalline HfO₂ with an oxide layer of 50% Sn and 50% Te", "family": "dipole layers between amorphous silica and largely crystalline hafnia", "design": {"dopant": "Sn", "codopant": "Te", "share": 50}, "added_cations_1e14_per_cm2": {"Sn": 3.63, "Te": 3.63}, "method": "Learned potentials made this structure. NEP89 quenched the two films, and PET-MAD relaxed them, and then, with every mass set to 25 u, melted the middle of the stack at 5000 K, held it at 3200 K for 4.5 ps, cooled it to 1400 K in 9 ps and then to 100 K, and relaxed it. r²SCAN at 500 eV (PAW, Γ point, dipole correction) then relaxed it for up to 12 steps, towards 0.12 eV/Å. Atoms tagged 0 stayed where the potentials put them, and those tagged 2 moved as one body. The undoped stacks' and crystalline oxides' values were calculated beforehand in the DFT code, with the same PAW files. A threshold shift is the vacuum step of a blank, which is the same stack with a layer of HfO₂, less this stack's.", "check_against_measurements": "This method missed its check: for six elements, differences between mean shifts were 0.32 V off, where 0.25 was allowed and predicting no change gives 0.44. That supports a large change's direction, and not its size. The other quantities are unchecked. No measured shift was compared for Sn. No measured shift was compared for Te.", "limits": "There is no silicon channel, gate metal or fixed charge, and the layer was put at the interface by hand. The potentials have no explicit long-range electrostatics. PET-MAD's energies favour large dipoles more than r²SCAN's do, so it probably exaggerates differences between layers. The slab's free faces can set its gap. The melt's height is fixed by an assumed volume for each oxide, which the added thickness mostly repeats.", "note": "This is one small glass. Its step scatters from glass to glass by 0.6 to 1.2 V, depending on the layer, so only the mean of many is a prediction. A state's shares are as the DFT code divides it among the atoms, and another division would give other shares.", "zero_of_the_shifts": "The blank only adds HfO₂ to HfO₂, which should shift nothing, yet its vacuum step lies 0.26 ± 0.05 V from that of the stack with no layer, for an unknown cause. So the zero of these shifts is unsure by about that much, and those from the blank were mostly more negative than the measured ones.", "threshold_shift_of_all_cells_V": {"mean": -0.39, "standard_error": 0.078, "cells": 126, "mean_from_the_stack_with_no_layer": -0.134}, "r2SCAN": {"vacuum_step_hafnia_less_silica_eV": -1.197, "slab_gap_eV": 3.221, "highest_filled_state_shares": {"Si": 0.0, "O": 0.77, "Hf": 0.02, "Sn": 0.0, "Te": 0.2}, "lowest_empty_state_shares": {"Si": 0.02, "O": 0.5, "Hf": 0.01, "Sn": 0.22, "Te": 0.24}, "threshold_shift_V": -0.668, "largest_force_left_eV_per_angstrom": 0.062, "dopants": {"Sn": {"effective_coordination_number": 5.17, "oxygen_bond_angstrom": 2.026, "share_of_its_oxygens_on_Si": 0.38, "share_of_its_oxygens_on_Hf": 0.38}, "Te": {"effective_coordination_number": 3.25, "oxygen_bond_angstrom": 1.921, "share_of_its_oxygens_on_Si": 0.15, "share_of_its_oxygens_on_Hf": 0.46}}, "Si_O_Si_bridges": 40, "oxygens_on_one_Si": 16, "O_O_bonds": 0}, "structure_from_the_learned_potentials": {"cell_angstrom": [10.5, 10.5, 30.0], "elements": "Si O O O O Si O Si O O O O O O O O Si O O O O Si Si O Si Si Si Si O O O O O O O O O Si O O O Si Si O O O Si O Si Si Si Si O O Si O O O O O O O Si Si O O Si Si O Si O O O O O O O Hf O O O O O O Hf Hf Hf Hf Hf Hf Hf O O Hf Hf Hf Hf Hf Hf Hf Hf Hf Hf O O O O O Hf O O O Hf O O Hf O O O O O O O O O O O O O Hf O O Hf O O O O O Hf O O O O O Sn O O Te O O O O O O Sn O O Te O O Sn O Te Sn O O Te O", "tags": "000001100110010111111111100010001000000110111110011101001001010011111110221112121112121112222121111112212212211121221112221222122211222211122112111111111111111111111111", "positions_angstrom": [[9.438, 1.567, 7.466], [3.667, 6.087, 7.625], [10.252, 8.343, 5.845], [7.912, 2.169, 7.619], [0.241, 3.894, 8.747], [10.175, 9.266, 11.817], [3.828, 8.657, 16.326], [0.986, 3.529, 7.374], [6.335, 0.138, 7.38], [6.644, 5.423, 11.475], [4.013, 2.026, 11.107], [3.45, 8.221, 9.149], [4.907, 9.695, 5.488], [1.494, 2.191, 10.904], [9.073, 8.654, 8.345], [0.418, 3.274, 13.412], [10.084, 4.446, 12.737], [6.522, 2.774, 11.584], [0.013, 4.903, 11.216], [2.774, 2.127, 13.43], [5.077, 5.896, 13.834], [6.22, 6.817, 10.794], [1.788, 9.28, 13.814], [10.307, 5.806, 13.661], [9.805, 4.769, 9.742], [6.342, 1.71, 7.736], [2.511, 9.424, 8.559], [1.383, 8.343, 6.049], [10.263, 0.262, 11.225], [2.467, 2.821, 7.496], [5.47, 8.047, 7.429], [5.261, 2.635, 6.919], [5.811, 4.454, 16.098], [9.355, 0.16, 6.685], [1.267, 4.969, 6.7], [10.402, 2.577, 6.61], [9.43, 6.233, 9.085], [3.481, 10.419, 5.9], [10.253, 1.352, 8.86], [1.825, 10.356, 9.668], [5.361, 6.382, 9.499], [2.72, 5.62, 6.379], [7.564, 8.907, 16.71], [8.384, 4.006, 10.049], [5.885, 1.879, 9.261], [5.232, 7.708, 11.713], [2.269, 8.198, 16.385], [7.583, 8.795, 6.1], [6.082, 9.27, 6.565], [5.555, 1.721, 10.813], [2.745, 2.637, 11.896], [8.959, 7.673, 9.591], [2.229, 6.995, 5.615], [6.436, 9.528, 13.871], [9.071, 9.065, 6.756], [2.196, 9.582, 5.33], [8.534, 9.213, 15.35], [1.453, 8.596, 7.655], [3.56, 4.339, 5.712], [7.494, 7.669, 10.279], [3.37, 10.364, 7.541], [10.014, 8.167, 10.671], [4.518, 7.212, 8.438], [3.714, 2.834, 6.399], [3.319, 9.692, 13.415], [8.501, 4.066, 12.686], [7.858, 8.762, 13.905], [7.492, 4.046, 11.418], [1.997, 6.958, 17.363], [0.718, 0.976, 10.132], [3.058, 4.288, 11.912], [3.457, 1.497, 5.469], [0.317, 9.762, 22.643], [3.821, 1.988, 22.852], [0.505, 3.138, 19.046], [9.167, 0.618, 20.76], [6.576, 10.244, 16.666], [7.32, 0.516, 24.232], [5.612, 5.749, 20.991], [7.316, 9.762, 22.645], [8.873, 8.722, 17.657], [5.635, 8.552, 21.086], [8.392, 5.159, 15.743], [5.568, 6.923, 24.663], [7.005, 4.37, 20.308], [3.819, 0.514, 24.231], [7.183, 10.082, 20.492], [3.761, 10.151, 20.599], [2.058, 7.244, 19.406], [2.068, 8.353, 23.128], [9.069, 3.106, 23.148], [9.067, 4.48, 24.617], [2.07, 1.666, 24.667], [9.151, 7.484, 19.233], [5.569, 8.353, 23.128], [0.456, 10.067, 20.46], [10.433, 0.119, 16.331], [4.836, 9.699, 17.6], [5.618, 7.197, 19.632], [3.886, 4.532, 20.513], [2.11, 1.939, 18.205], [7.318, 5.772, 24.242], [3.818, 5.773, 24.242], [5.528, 3.242, 21.051], [9.068, 6.922, 24.663], [5.567, 9.727, 24.595], [3.889, 8.704, 19.134], [2.066, 4.48, 24.616], [5.57, 3.105, 23.148], [2.131, 8.692, 21.026], [5.494, 0.563, 20.554], [9.022, 3.569, 20.868], [0.318, 5.772, 24.241], [6.555, 8.91, 18.812], [3.816, 4.513, 22.663], [0.319, 0.516, 24.231], [7.982, 3.346, 18.461], [0.492, 4.256, 16.085], [1.181, 1.708, 16.348], [0.317, 4.514, 22.661], [5.568, 4.481, 24.616], [7.319, 4.515, 22.662], [5.456, 4.245, 18.729], [0.319, 1.991, 22.852], [9.071, 9.725, 24.596], [2.067, 6.922, 24.661], [7.647, 7.162, 13.872], [3.819, 7.236, 22.846], [0.317, 7.236, 22.844], [9.069, 8.352, 23.128], [1.884, 7.945, 14.801], [7.517, 6.252, 19.387], [2.07, 3.105, 23.148], [9.069, 1.665, 24.67], [7.318, 7.236, 22.845], [7.32, 1.99, 22.853], [0.783, 10.341, 14.505], [6.615, 7.579, 16.506], [0.59, 4.475, 20.576], [5.571, 1.665, 24.67], [2.07, 9.728, 24.596], [2.17, 3.331, 21.12], [3.04, 3.667, 18.788], [3.814, 9.761, 22.643], [1.784, 3.06, 14.912], [7.604, 0.929, 18.835], [8.837, 8.534, 20.877], [10.154, 5.831, 15.579], [3.809, 0.744, 18.155], [8.893, 9.244, 12.785], [1.355, 9.413, 16.915], [2.132, 5.806, 20.796], [0.438, 8.55, 19.237], [0.047, 6.059, 19.377], [6.638, 6.017, 15.167], [3.312, 2.948, 16.45], [3.906, 6.239, 19.169], [7.165, 1.983, 17.26], [1.074, 8.785, 12.462], [5.795, 0.186, 11.257], [9.344, 2.064, 19.345], [2.106, 0.729, 20.168], [3.333, 5.77, 13.141], [5.031, 9.464, 12.543], [8.802, 1.511, 16.503], [2.631, 4.939, 14.64], [4.171, 4.553, 17.246], [0.136, 0.667, 18.494]]}, "structure_after_r2SCAN": {"cell_angstrom": [10.5, 10.5, 30.0], "elements": "Si O O O O Si O Si O O O O O O O O Si O O O O Si Si O Si Si Si Si O O O O O O O O O Si O O O Si Si O O O Si O Si Si Si Si O O Si O O O O O O O Si Si O O Si Si O Si O O O O O O O Hf O O O O O O Hf Hf Hf Hf Hf Hf Hf O O Hf Hf Hf Hf Hf Hf Hf Hf Hf Hf O O O O O Hf O O O Hf O O Hf O O O O O O O O O O O O O Hf O O Hf O O O O O Hf O O O O O Sn O O Te O O O O O O Sn O O Te O O Sn O Te Sn O O Te O", "tags": "000001100110010111111111100010001000000110111110011101001001010011111110221112121112121112222121111112212212211121221112221222122211222211122112111111111111111111111111", "positions_angstrom": [[9.438, 1.567, 7.466], [3.667, 6.087, 7.625], [10.252, 8.343, 5.845], [7.912, 2.169, 7.619], [0.241, 3.894, 8.747], [10.249, 9.245, 11.798], [3.993, 8.578, 16.298], [0.986, 3.529, 7.374], [6.335, 0.138, 7.38], [6.673, 5.418, 11.46], [4.039, 2.021, 11.098], [3.45, 8.221, 9.149], [4.907, 9.695, 5.488], [1.517, 2.199, 10.886], [9.073, 8.654, 8.345], [0.469, 3.269, 13.41], [10.131, 4.438, 12.73], [6.546, 2.779, 11.594], [0.039, 4.9, 11.207], [2.81, 2.102, 13.414], [5.13, 5.804, 13.842], [6.26, 6.818, 10.791], [1.868, 9.254, 13.811], [10.395, 5.79, 13.66], [9.814, 4.773, 9.742], [6.342, 1.71, 7.736], [2.511, 9.424, 8.559], [1.383, 8.343, 6.049], [10.304, 0.258, 11.238], [2.467, 2.821, 7.496], [5.47, 8.047, 7.429], [5.261, 2.635, 6.919], [5.934, 4.352, 16.069], [9.355, 0.16, 6.685], [1.267, 4.969, 6.7], [10.402, 2.577, 6.61], [9.43, 6.233, 9.085], [3.481, 10.419, 5.9], [10.253, 1.352, 8.86], [1.836, 10.362, 9.664], [5.395, 6.405, 9.492], [2.72, 5.62, 6.379], [7.693, 8.823, 16.672], [8.409, 3.99, 10.054], [5.904, 1.871, 9.266], [5.267, 7.694, 11.721], [2.421, 8.158, 16.37], [7.583, 8.795, 6.1], [6.082, 9.27, 6.565], [5.584, 1.724, 10.82], [2.771, 2.628, 11.885], [8.996, 7.68, 9.597], [2.229, 6.995, 5.615], [6.524, 9.47, 13.855], [9.071, 9.065, 6.756], [2.196, 9.582, 5.33], [8.636, 9.089, 15.301], [1.453, 8.596, 7.655], [3.56, 4.339, 5.712], [7.546, 7.68, 10.32], [3.37, 10.364, 7.541], [10.108, 8.172, 10.623], [4.518, 7.212, 8.438], [3.714, 2.834, 6.399], [3.386, 9.704, 13.407], [8.541, 4.075, 12.687], [7.934, 8.676, 13.862], [7.524, 4.045, 11.423], [2.136, 6.914, 17.341], [0.732, 0.982, 10.127], [3.082, 4.276, 11.911], [3.457, 1.497, 5.469], [0.446, 9.668, 22.626], [3.95, 1.894, 22.834], [0.633, 3.028, 19.052], [9.285, 0.531, 20.755], [6.709, 10.157, 16.64], [7.449, 0.422, 24.214], [5.739, 5.668, 20.971], [7.444, 9.668, 22.627], [9.009, 8.693, 17.626], [5.748, 8.462, 21.066], [8.502, 5.076, 15.667], [5.696, 6.829, 24.645], [7.141, 4.303, 20.301], [3.948, 0.42, 24.213], [7.301, 9.996, 20.481], [3.893, 10.049, 20.589], [2.185, 7.164, 19.388], [2.197, 8.259, 23.11], [9.198, 3.012, 23.13], [9.195, 4.386, 24.599], [2.198, 1.572, 24.65], [9.279, 7.41, 19.196], [5.697, 8.259, 23.11], [0.574, 9.973, 20.444], [10.543, 0.035, 16.362], [4.968, 9.638, 17.588], [5.744, 7.109, 19.608], [4.013, 4.444, 20.489], [2.251, 1.865, 18.193], [7.446, 5.678, 24.224], [3.946, 5.679, 24.224], [5.669, 3.165, 21.02], [9.196, 6.828, 24.645], [5.696, 9.633, 24.577], [4.018, 8.628, 19.104], [2.195, 4.386, 24.599], [5.698, 3.011, 23.131], [2.26, 8.599, 21.003], [5.618, 0.469, 20.556], [9.139, 3.472, 20.857], [0.446, 5.678, 24.223], [6.682, 8.831, 18.796], [3.945, 4.419, 22.645], [0.448, 0.422, 24.213], [8.126, 3.261, 18.421], [0.56, 4.203, 16.077], [1.272, 1.657, 16.36], [0.446, 4.42, 22.643], [5.697, 4.387, 24.598], [7.447, 4.421, 22.644], [5.571, 4.174, 18.69], [0.447, 1.897, 22.834], [9.2, 9.631, 24.578], [2.196, 6.828, 24.643], [7.691, 7.08, 13.81], [3.947, 7.142, 22.828], [0.446, 7.142, 22.826], [9.197, 8.258, 23.11], [2.005, 7.916, 14.79], [7.651, 6.169, 19.382], [2.199, 3.011, 23.13], [9.198, 1.571, 24.652], [7.447, 7.142, 22.827], [7.449, 1.896, 22.836], [0.857, 10.29, 14.524], [6.767, 7.474, 16.498], [0.721, 4.39, 20.562], [5.7, 1.571, 24.652], [2.198, 9.634, 24.578], [2.3, 3.243, 21.097], [3.165, 3.597, 18.759], [3.942, 9.667, 22.625], [1.841, 3.015, 14.915], [7.702, 0.867, 18.829], [8.97, 8.436, 20.849], [10.242, 5.773, 15.569], [3.96, 0.685, 18.137], [8.953, 9.166, 12.739], [1.544, 9.392, 16.921], [2.255, 5.717, 20.77], [0.559, 8.468, 19.209], [0.156, 5.975, 19.37], [6.738, 5.929, 15.136], [3.424, 2.877, 16.433], [4.029, 6.161, 19.159], [7.297, 1.906, 17.248], [1.142, 8.772, 12.46], [5.837, 0.194, 11.28], [9.461, 1.978, 19.345], [2.231, 0.622, 20.14], [3.39, 5.723, 13.156], [5.101, 9.448, 12.553], [8.912, 1.422, 16.479], [2.697, 4.884, 14.644], [4.304, 4.474, 17.215], [0.236, 0.574, 18.494]]}, "run_times": ["melt and quench of 2 cells with the learned potential PET-MAD, 64 runs (168 atoms): 2,907 to 5,144 s each on 4 vCPUs (AMD EPYC).", "r²SCAN relaxation, 128 runs (168 atoms): 144 to 926 s each on 16 vCPUs (AMD EPYC, Intel Xeon).", "HSE06 single point, 4 runs (168 atoms): 432 to 620 s each on 16 vCPUs (AMD EPYC)."]}